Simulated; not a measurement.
{"formula": "Pd4Cu5Ge", "space_group": "P-1", "property": "plasma frequency and Fermi velocity", "method": {"name": "r²SCAN", "program": "The DFT code and BoltzTraP2 26.3.1", "known_error": "In our tests on 28 metals, its plasma frequencies missed the measured ones by 13% in the median and were mostly too high, most of all in the magnets Fe and FeSn, at 1.7 and 2.6 times the measured."}, "notes": ["BoltzTraP2 interpolated the bands from 6139 irreducible k-points. The sums over the Fermi surface are at 300 K, without spin–orbit coupling. The plasma frequency is Drude's, unscreened. All electrons are taken to have one mean free path λ, which isn't calculated. Correlations that make electrons heavier are left out."], "structure": {"cell": {"a": 4.412, "b": 5.277, "c": 6.106, "alpha": 75.97, "beta": 74.07, "gamma": 79.79}, "sites": [["Pd", "2i", 0.1824, 0.7895, 0.6151], ["Pd", "2i", 0.3761, 0.6008, 0.1988], ["Cu", "1a", 0, 0, 0], ["Cu", "2i", 0.219, 0.2827, 0.6011], ["Cu", "2i", 0.4117, 0.0831, 0.2009], ["Ge", "1c", 0, 0.5, 0]], "relaxed_in": "r²SCAN", "starting_structure": "a calculated one from the Alexandria database"}, "values": {"plasma_frequency_eV": 5.21, "rms_fermi_velocity_1e5_m_per_s": 7.15, "resistivity_times_mean_free_path_1e-16_ohm_m2": 13.7, "lowest_plasma_frequency_eV": 4.12, "highest_plasma_frequency_eV": 6.34, "resistivity_times_mean_free_path_along_best_axis_1e-16_ohm_m2": 9.63, "resistivity_times_mean_free_path_along_worst_axis_1e-16_ohm_m2": 19.4}, "ground_state": {"method": "r²SCAN", "program": "dft", "energy_above_hull_meV_per_atom": 28, "magnetic_order": "none"}, "notes_on_the_results": {"notes": ["The plasma frequency is 6.34 eV at 16° from a, 4.93 at 9° from the normal to the ab plane and 4.12 at 16° from the normal to the ac plane, with a root mean square of 5.21. On their own k-mesh, these sums have 0.27 states per eV and atom at the Fermi level.", "The resistivity times λ is 9.63 × 10⁻¹⁶ Ω m² at 15° from a, 15.6 at 10° from c and 19.4 at 15° from the normal to the ac plane, with a harmonic mean of 13.7."]}, "run_times": {"this_property": ["r²SCAN single point with band energies, 15 runs (10 atoms, 378 k-points): from 16 s (bands at 320 k-points) to 31 s (bands at 877 k-points) on 16 vCPUs, summing to 6.6 min.", "BoltzTraP2, band interpolation and Boltzmann transport, 3 runs (10 atoms, 5 bands): from 7 s (309 irreducible k-points) to 22 s (2,185 irreducible k-points) on 4 vCPUs (AMD EPYC), summing to 38 s.", "BoltzTraP2, band interpolation and Boltzmann transport (10 atoms, 5 bands, 6,139 irreducible k-points): 3.6 min on 32 vCPUs (AMD EPYC).", "Together these used 3.7 vCPU-hours."]}}